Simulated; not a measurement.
{"formula": "Y3CoSn", "space_group": "P2_1/m", "property": "electric field gradients and quadrupole couplings", "method": {"name": "r²SCAN", "program": "dft", "known_error": "In our tests on 74 crystals, none a known magnet or with a U, 83 quadrupole couplings lay typically 10% from the measured ones, but small ones can be far off, and in four salts with nearly degenerate d orbitals Fe's Mössbauer splittings were mostly 1.6 to 3 times too large."}, "notes": ["The gradients are for atoms at rest. Vzz is the tensor's principal value of largest size. A coupling is the size of eQVzz/h, for the isotope's tabulated quadrupole moment Q (Stone, IAEA, INDC(NDS)-0833, 2021). A site's number counts its element's sites in the structure's order.", "Spin–orbit coupling is left out, which can move the gradients at and beside Sn. In our tests it moved some heavy elements' by next to nothing, and Bi's in Bi₂Se₃ by over half.", "The gradients are those of the magnetic state, whose order, uneven filling of the orbitals or slight distortion can give a site a gradient or an asymmetry that the structure's symmetry forbids. Where it makes a site's atoms differ, the largest is given. An NQR line leaves out the hyperfine field of that order, which would split it.", "The remaining notes are on the crystal's structure and ground state.", "r²SCAN puts the magnetic metals Cr, Fe and Co too low in energy beside many of their compounds, so one that has been made can seem unstable, most of all where that element is among its competing phases.", "r²SCAN can give a metal moments that are too large, or that the real one lacks, and can choose the wrong order."], "caution": "Some of these results are doubtful; see the notes after them.", "structure": {"cell": {"a": 8.106, "b": 4.409, "c": 8.178, "beta": 117.95}, "sites": [["Y", "2e", 0.0621, 0.25, 0.2145], ["Y", "2e", 0.3094, 0.25, 0.8876], ["Y", "2e", 0.6499, 0.25, 0.4231], ["Co", "2e", 0.0277, 0.25, 0.5347], ["Sn", "2e", 0.668, 0.25, 0.821]], "relaxed_in": "r²SCAN", "starting_structure": "a calculated one from the Alexandria database"}, "values": {"sites": {"Y1": {"Vzz_1e21_V_per_m2": -4.79, "asymmetry": 0.37}, "Y2": {"Vzz_1e21_V_per_m2": -3.44, "asymmetry": 0.7}, "Y3": {"Vzz_1e21_V_per_m2": -3.93, "asymmetry": 0.13}, "Co": {"Vzz_1e21_V_per_m2": -0.55, "asymmetry": 0.6, "Vzz_axis": "at 83° to its shortest bond (to Co)", "isotope": "59Co", "quadrupole_coupling_size_MHz": 5.57, "highest_NQR_line_MHz": 1.15}, "Sn": {"Vzz_1e21_V_per_m2": -2.64, "asymmetry": 0.89}}}, "ground_state": {"method": "r²SCAN", "program": "dft", "energy_above_hull_meV_per_atom": 43, "magnetic_order": "ferromagnetic"}, "notes_on_the_results": {"notes": ["By Löwdin's projections, Co's d orbitals hold 7.84 electrons, and dxy + dx²−y² − (dxz + dyz)/2 − dz² is −0.11, with z along the axis of Vzz. These counts move charge from anions to cations, so they compare only between sites with like neighbours, and to about 0.03 electron. A positive imbalance makes Vzz more positive, but uneven p orbitals, which aren't counted, often outweigh it.", "At Y1, Y2, Y3 and Sn, a coarser mesh of k-points may change the gradient by up to a quarter, or by 0.04 × 10²¹ V/m² where it is small.", "Where the asymmetry is near 1, Vzz's sign and axis say little."]}, "run_times": {"this_property": ["r²SCAN single point with electric field gradients, 2 runs (10 atoms, spin-polarised): 1.9 min (768 k-points) and 2.7 min (1,600 k-points) on 16 vCPUs (AMD EPYC).", "r²SCAN single point (10 atoms, 336 k-points, spin-polarised): 62 s on 16 vCPUs (AMD EPYC).", "Together these used 90 vCPU-minutes."]}}